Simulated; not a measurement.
{"formula": "Ba3SrY2Sb2O12", "space_group": "R3", "property": "spin–orbit splittings at the band edges", "method": {"name": "r²SCAN with spin–orbit coupling", "program": "dft", "known_error": "In our tests on 11 semiconductors with no atom heavier than tellurium, r²SCAN's split-off energies were typically 5% under the measured ones (in Carrier and Wei, arXiv:cond-mat/0403409), while its gaps are usually too narrow, and its spin splittings have had only one test against measurement (Sakano et al., arXiv:1205.3005)."}, "notes": ["The bands, and so the gap, were made self-consistent with spin–orbit coupling, with no atom moved.", "Coordinates of k are in the reciprocal axes of the conventional cell.", "The remaining notes are on the crystal's structure and ground state.", "The gap in r²SCAN is typically 20 to 30% too narrow, by our tests."], "structure": {"cell": {"a": 5.944, "c": 28.988}, "sites": [["Ba", "3a", 0, 0, 0], ["Ba", "3a", 0, 0, 0.2497], ["Ba", "3a", 0, 0, 0.4997], ["Sr", "3a", 0, 0, 0.7484], ["Y", "3a", 0, 0, 0.3754], ["Y", "3a", 0, 0, 0.874], ["Sb", "3a", 0, 0, 0.1241], ["Sb", "3a", 0, 0, 0.6252], ["O", "9b", 0.0187, 0.5349, 0.2522], ["O", "9b", 0.0213, 0.5629, 0.7515], ["O", "9b", 0.1404, 0.3517, 0.8301], ["O", "9b", 0.1499, 0.3545, 0.3319]], "relaxed_in": "r²SCAN", "starting_structure": "a calculated one from the Materials Project"}, "values": {"r²SCAN_gap_without_the_coupling_eV": 4.75, "r²SCAN_gap_with_the_coupling_eV": 4.76, "valence_top_at": "zone-boundary point k = (0, 0.5, 1)", "conduction_bottom_at": "Γ", "valence_spin_splitting_meV": 0, "valence_spin_splitting_coefficient_α_eV_Å": "under 0.05", "conduction_spin_splitting_meV": 0, "conduction_spin_splitting_coefficient_α_eV_Å": "under 0.05"}, "ground_state": {"method": "r²SCAN", "program": "dft", "energy_above_hull_meV_per_atom": 9, "magnetic_order": "none"}, "notes_on_the_results": {"notes": ["Without the coupling, neither edge is a threefold level that lies clear of the other bands, so no split-off energy is given.", "Spins at the valence edge: the band's two branches lie within 1 meV of each other. Near the zone-boundary point k = (0, 0.5, 1) they have no splitting that is linear in k, or one with a coefficient under 0.05 eV Å. The fit gives about 0.008, which is too small to be resolved here.", "Spins at the conduction edge: the band's two branches lie within 1 meV of each other. Near Γ they have no splitting that is linear in k, or one with a coefficient under 0.05 eV Å.", "The remaining notes are on the crystal's structure and ground state.", "The crystal's relaxation began in space group P1 with 20 atoms in the primitive cell, and ended within 0.03 Å of the higher symmetry of space group R3."]}, "run_times": {"this_property": ["r²SCAN+SOC single point with band energies (20 atoms, 32 k-points, with a search for the band edges over many further k-points): 2.3 min on 16 vCPUs (AMD EPYC)."]}}